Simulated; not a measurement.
{"material": "amorphous Ta₀.₇Ti₀.₃O₂.₃₅ on GaN", "family": "amorphous insulators on GaN and silicon carbide", "design": {"channel": "GaN", "host": "Ta", "guest": "Ti", "share": 0.3, "nitrogen": 0}, "what": "one cell of amorphous Ta₀.₇Ti₀.₃O₂.₃₅", "formula": "Ta20Ti9O68", "method": "Quenched from the melt with the learned potential PET-MAD, which also gave the vibrations, and relaxed with its cell in r²SCAN (our DFT code). The gap with vibrations is from one snapshot, so its difference from the gap at rest is noisy. A gap is at Γ. It passes over one filled level for every 20 anions, and up to as many empty ones that are spread over fewer than ten atoms. The optical permittivity is from r²SCAN in VASP.", "check_against_measurements": {"summary": "Barriers for holes were compared with 18 photoemission values from three groups, mostly of simple oxides on GaN. A change of insulator within one group's values was 0.63 eV off, against 1.03 eV for predicting no change, but among the metal oxides alone it was hardly better than predicting no change. Barriers for electrons failed the same check (1.6 eV off, no better than no change), and oxynitrides, the interface's own dipole and the other properties are unchecked.", "properties": {"barrier for holes": {"bar": "missed, with an error in a change of 0.63 eV, where 0.5 was allowed and predicting no change gives 1.03", "least_change_taken_as_resolved": "0.65 eV"}}, "failed": {"barrier for electrons": "an error in a change of 1.63 eV, against a bar of 0.50 and 1.60 for predicting no change"}}, "known_limit": "Against 12 measured cases on GaN and SiC, ten of this method's conduction edges were within about 0.8 eV, as often high as low. MgO's was about 3 eV too low, and that of an oxide of Al and Ti 1.5 eV too high. So a change in the barrier for electrons between insulators was no better than predicting none.", "caveats": ["By our own rule, a cell is partly crystallised if its cations' strongest Bragg peak is over half a perfect crystal's. Glassy ones have 0.15 to 0.4 of it, and some lie between.", "The hybrid's gaps of these glasses can miss those of real films by about 2 eV either way. Silica's is 9.9 eV against a measured 8.9 (Afanas'ev and Stesmans, 2000), and MgO's barriers on GaN are 2.3 eV for holes and 0.1 for electrons, against a measured 1.2 and 2.8 (Supardan and colleagues, 2019)."], "quench_ps": 14.7, "partly_crystallised": false, "density_g_cm3": 6.3, "optical_permittivity_zz": 4.389, "gap_ev": {"r2scan": 3.639, "hse06": 4.794, "dielectric_dependent_pbe0": 5.353, "dielectric_dependent_pbe0_with_vibrations": 4.743}, "cations": {"Ta": {"anions_around": 5.65, "median_bond_angstrom": 1.951}, "Ti": {"anions_around": 5.333, "median_bond_angstrom": 1.941}}, "largest_force_left_ev_angstrom": 0.058, "structure_from_learned_potential": {"lattice_angstrom": [[11.045, 0.0, 0.0], [0.0, 11.045, 0.0], [0.0, 0.0, 11.045]], "sites_fractional": [["Ta", 0.7056, 0.822, 0.9436], ["O", 0.2372, 0.02, 0.5032], ["Ta", 0.7045, 0.3666, 0.4162], ["O", 0.9172, 0.6562, 0.4429], ["O", 0.0998, 0.5988, 0.2014], ["O", 0.7203, 0.6623, 0.9833], ["Ta", 0.3671, 0.0397, 0.6095], ["Ta", 0.5887, 0.8903, 0.4556], ["Ta", 0.0877, 0.7875, 0.7322], ["Ta", 0.942, 0.5897, 0.5963], ["Ta", 0.3081, 0.6974, 0.4941], ["Ti", 0.2103, 0.5286, 0.3052], ["Ti", 0.2323, 0.2799, 0.698], ["O", 0.9965, 0.0549, 0.9648], ["O", 0.2138, 0.0252, 0.0451], ["O", 0.3025, 0.2984, 0.0285], ["O", 0.8413, 0.8964, 0.0257], ["O", 0.171, 0.5948, 0.4482], ["Ta", 0.9249, 0.2827, 0.6489], ["O", 0.0843, 0.8104, 0.1025], ["O", 0.0387, 0.12, 0.3895], ["O", 0.2394, 0.1697, 0.2121], ["O", 0.9708, 0.4274, 0.5553], ["O", 0.7866, 0.9079, 0.8107], ["O", 0.0847, 0.2336, 0.6232], ["O", 0.3865, 0.7732, 0.044], ["Ta", 0.0941, 0.2283, 0.2486], ["O", 0.5772, 0.5846, 0.7548], ["O", 0.687, 0.4102, 0.074], ["Ti", 0.1058, 0.9189, 0.9856], ["O", 0.8624, 0.1191, 0.6691], ["O", 0.613, 0.4875, 0.5119], ["O", 0.807, 0.233, 0.376], ["O", 0.725, 0.7931, 0.403], ["O", 0.3769, 0.5652, 0.5806], ["Ta", 0.3522, 0.1346, 0.0521], ["O", 0.941, 0.1415, 0.1954], ["O", 0.4914, 0.3908, 0.6743], ["O", 0.4343, 0.4939, 0.9318], ["O", 0.8025, 0.5528, 0.6795], ["Ti", 0.2983, 0.4614, 0.0111], ["O", 0.4493, 0.0901, 0.1866], ["O", 0.8883, 0.9661, 0.474], ["O", 0.5188, 0.8602, 0.2866], ["Ta", 0.0106, 0.2288, 0.936], ["O", 0.6998, 0.1105, 0.1213], ["O", 0.9409, 0.3325, 0.8081], ["Ta", 0.3924, 0.8475, 0.8789], ["O", 0.7541, 0.4762, 0.294], ["O", 0.677, 0.3494, 0.8247], ["O", 0.2082, 0.792, 0.5928], ["O", 0.3436, 0.6897, 0.8001], ["O", 0.0212, 0.7582, 0.8923], ["O", 0.7609, 0.3314, 0.5831], ["O", 0.0417, 0.9515, 0.6558], ["O", 0.3326, 0.5462, 0.1502], ["O", 0.082, 0.6191, 0.6956], ["Ta", 0.8833, 0.7946, 0.3407], ["O", 0.6908, 0.9176, 0.5951], ["O", 0.4609, 0.7891, 0.5078], ["O", 0.5504, 0.2987, 0.3987], ["O", 0.8476, 0.6991, 0.207], ["Ta", 0.6694, 0.2763, 0.9737], ["O", 0.5829, 0.631, 0.178], ["Ti", 0.0778, 0.9748, 0.4824], ["Ti", 0.6565, 0.4586, 0.6877], ["O", 0.1274, 0.3792, 0.3131], ["O", 0.6691, 0.0284, 0.3524], ["Ta", 0.041, 0.642, 0.0482], ["O", 0.3925, 0.9138, 0.7105], ["O", 0.5162, 0.2115, 0.9868], ["Ta", 0.5881, 0.9979, 0.2023], ["O", 0.6136, 0.8902, 0.071], ["Ta", 0.411, 0.5366, 0.7648], ["O", 0.3118, 0.2997, 0.5421], ["Ta", 0.4393, 0.4003, 0.4964], ["O", 0.8524, 0.9462, 0.2414], ["O", 0.3469, 0.1615, 0.7239], ["Ta", 0.742, 0.5663, 0.1389], ["O", 0.0599, 0.2957, 0.0818], ["O", 0.0555, 0.8525, 0.38], ["O", 0.3649, 0.4711, 0.3649], ["O", 0.8271, 0.1943, 0.9651], ["O", 0.1493, 0.2184, 0.8487], ["O", 0.9214, 0.7745, 0.6582], ["Ti", 0.8528, 0.0477, 0.0813], ["O", 0.3266, 0.7083, 0.3192], ["O", 0.2686, 0.4235, 0.7675], ["O", 0.5579, 0.8217, 0.8526], ["Ti", 0.4277, 0.6922, 0.181], ["Ti", 0.864, 0.0812, 0.3475], ["Ta", 0.8457, 0.9455, 0.6589], ["O", 0.1574, 0.5478, 0.9698], ["O", 0.9029, 0.5433, 0.0523], ["O", 0.4066, 0.009, 0.9409], ["O", 0.501, 0.0398, 0.5101], ["O", 0.2032, 0.8792, 0.8483]]}, "structure_after_r2scan": {"lattice_angstrom": [[11.117, -0.254, 0.069], [-0.254, 10.789, 0.106], [0.069, 0.106, 11.298]], "sites_fractional": [["Ta", 0.7063, 0.8176, 0.9441], ["O", 0.2421, 0.9926, 0.4584], ["Ta", 0.719, 0.3817, 0.4426], ["O", 0.9012, 0.6647, 0.4484], ["O", 0.0894, 0.6043, 0.197], ["O", 0.723, 0.6582, 0.9921], ["Ta", 0.357, 0.9841, 0.5855], ["Ta", 0.5924, 0.9012, 0.452], ["Ta", 0.1012, 0.7892, 0.7199], ["Ta", 0.9366, 0.59, 0.5946], ["Ta", 0.3165, 0.6803, 0.4834], ["Ti", 0.1999, 0.5547, 0.2916], ["Ti", 0.2261, 0.268, 0.6765], ["O", 0.0046, 0.0665, 0.983], ["O", 0.2165, 0.006, 0.0431], ["O", 0.3014, 0.2861, 0.013], ["O", 0.8383, 0.9079, 0.0203], ["O", 0.1657, 0.5994, 0.449], ["Ta", 0.9118, 0.2794, 0.6441], ["O", 0.07, 0.8074, 0.0901], ["O", 0.0429, 0.1246, 0.3758], ["O", 0.233, 0.1649, 0.1981], ["O", 0.9264, 0.4277, 0.5296], ["O", 0.791, 0.889, 0.8026], ["O", 0.078, 0.2602, 0.6052], ["O", 0.3886, 0.7656, 0.0544], ["Ta", 0.0967, 0.2377, 0.2348], ["O", 0.5761, 0.5812, 0.7738], ["O", 0.6855, 0.4014, 0.0918], ["Ti", 0.1005, 0.9191, 0.9755], ["O", 0.873, 0.107, 0.6715], ["O", 0.6404, 0.5052, 0.5319], ["O", 0.8134, 0.2303, 0.4223], ["O", 0.7169, 0.7973, 0.3978], ["O", 0.3859, 0.5775, 0.6042], ["Ta", 0.3524, 0.127, 0.0544], ["O", 0.9249, 0.1764, 0.2037], ["O", 0.4984, 0.3902, 0.6786], ["O", 0.4214, 0.495, 0.9451], ["O", 0.8116, 0.5508, 0.6989], ["Ti", 0.2912, 0.4538, 0.0279], ["O", 0.4429, 0.0769, 0.1889], ["O", 0.888, 0.9657, 0.469], ["O", 0.519, 0.8499, 0.2849], ["Ta", 0.0153, 0.2384, 0.9281], ["O", 0.6989, 0.1138, 0.1158], ["O", 0.9408, 0.3331, 0.7955], ["Ta", 0.3929, 0.8442, 0.8784], ["O", 0.7613, 0.4739, 0.3026], ["O", 0.6773, 0.3522, 0.8468], ["O", 0.2347, 0.7947, 0.6016], ["O", 0.3348, 0.6817, 0.8161], ["O", 0.0248, 0.7434, 0.8815], ["O", 0.7424, 0.3192, 0.6166], ["O", 0.0565, 0.9481, 0.637], ["O", 0.328, 0.5342, 0.1684], ["O", 0.0823, 0.6157, 0.6807], ["Ta", 0.877, 0.7992, 0.3388], ["O", 0.6897, 0.9137, 0.592], ["O", 0.4452, 0.8128, 0.5011], ["O", 0.5617, 0.3208, 0.4145], ["O", 0.8425, 0.7017, 0.2091], ["Ta", 0.6732, 0.2698, 0.9913], ["O", 0.5839, 0.6229, 0.1835], ["Ti", 0.0818, 0.9757, 0.4633], ["Ti", 0.6617, 0.4573, 0.7129], ["O", 0.1466, 0.3846, 0.3016], ["O", 0.6635, 0.0335, 0.3439], ["Ta", 0.0374, 0.6381, 0.0325], ["O", 0.4148, 0.9088, 0.7227], ["O", 0.5162, 0.2096, 0.0013], ["Ta", 0.5829, 0.9921, 0.1965], ["O", 0.6157, 0.8861, 0.0721], ["Ta", 0.4075, 0.5316, 0.777], ["O", 0.3161, 0.3255, 0.5348], ["Ta", 0.4552, 0.4207, 0.5115], ["O", 0.8544, 0.9587, 0.2398], ["O", 0.303, 0.1198, 0.6667], ["Ta", 0.7383, 0.564, 0.1501], ["O", 0.0725, 0.3073, 0.0698], ["O", 0.0489, 0.8515, 0.3655], ["O", 0.3983, 0.5383, 0.3988], ["O", 0.8364, 0.2005, 0.9684], ["O", 0.1408, 0.2099, 0.8304], ["O", 0.9279, 0.7715, 0.6535], ["Ti", 0.8558, 0.0559, 0.0872], ["O", 0.3109, 0.7179, 0.3089], ["O", 0.2781, 0.4057, 0.7608], ["O", 0.5567, 0.812, 0.8669], ["Ti", 0.4311, 0.695, 0.188], ["Ti", 0.8679, 0.0962, 0.351], ["Ta", 0.8468, 0.9324, 0.651], ["O", 0.1589, 0.54, 0.974], ["O", 0.8998, 0.5389, 0.055], ["O", 0.4075, 0.0067, 0.9432], ["O", 0.4981, 0.0428, 0.5112], ["O", 0.2028, 0.8812, 0.8401]]}, "run_times": ["r²SCAN and HSE06 on the channel's crystal in our DFT code (4 atoms): 11 s on 16 vCPUs (Intel Xeon).", "melt, quench and vibrations of the glass with PET-MAD, 6 runs (97 atoms): 1,392 to 2,177 s each on 4 vCPUs (AMD EPYC).", "r²SCAN relaxation of the glass in our DFT code, 6 runs (97 atoms): 193 to 1,051 s each on 16 vCPUs (AMD EPYC, Intel Xeon).", "levels of the glass in our DFT code, once with HSE06 and twice with dielectric-dependent PBE0, 6 runs (97 atoms): 262 to 552 s each on 16 vCPUs (AMD EPYC, Intel Xeon).", "melt and quench of the insulator on the channel with PET-MAD, 10 runs (281 atoms): 668 to 3,805 s each on 16 vCPUs (AMD EPYC, Intel Xeon).", "r²SCAN relaxation of the stack in our DFT code, 10 runs (371 atoms): 432 to 1,007 s each on 16 vCPUs (AMD EPYC, Intel Xeon)."]}